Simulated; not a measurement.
{"material": "amorphous Ge₂₂Sb₂₂Se₃₄Te₂₂", "nominal_atomic_percent": {"Ge": 22.0, "Sb": 22.0, "Se": 34.0, "Te": 22.0}, "how_its_cells_were_made": "A learned potential (a NEP) cooled 6 melts of about 100 atoms (starting temperature 1200 K) at 0.7 K/ps, under 0.3 GPa, and another, PET-MAD, annealed them. VASP, in r²SCAN+rVV10 without spin, then relaxed each glass's atoms and volume at 0 K. The melts were cooled under a load, which was chosen to bring six trial glasses near their measured densities. So fast a quench leaves more disorder than a real glass has, and the composition may really crystallise or unmix.", "cell": "Number 4 of 6. One cell's values scatter about the glass's.", "atoms_in_the_cell": {"Ge": 22, "Sb": 22, "Se": 34, "Te": 22}, "structure": {"method": "A learned potential's quench, last relaxed in r²SCAN+rVV10 by our DFT code.", "cubic_cell_side_angstrom": 14.575, "positions_angstrom": {"Ge": [[2.84, 13.81, 14.26], [2.41, 2.85, 0.36], [4.42, 8.97, 3.78], [6.57, 0.35, 6.76], [9.63, 6.1, 11.81], [4.2, 8.85, 14.16], [11.34, 5.81, 3.04], [14.23, 3.48, 2.93], [13.62, 14.15, 4.69], [7.0, 3.69, 11.91], [2.13, 6.1, 1.5], [12.51, 3.25, 10.9], [10.9, 6.66, 5.41], [8.01, 12.55, 10.31], [13.53, 0.97, 8.31], [2.26, 8.21, 2.79], [5.87, 14.31, 12.11], [7.92, 11.42, 6.77], [10.06, 9.92, 11.81], [13.72, 10.34, 3.38], [14.34, 0.09, 12.37], [5.83, 7.94, 5.68]], "Sb": [[8.09, 5.97, 1.05], [0.62, 3.15, 11.58], [5.63, 11.76, 2.07], [0.15, 11.98, 7.48], [7.58, 7.28, 13.11], [9.47, 14.08, 12.04], [12.33, 13.14, 1.28], [8.71, 3.15, 4.34], [3.67, 4.71, 5.62], [8.16, 3.29, 14.37], [10.44, 9.88, 2.15], [3.24, 14.36, 4.98], [5.76, 0.76, 2.13], [9.64, 8.82, 6.52], [0.32, 8.47, 9.35], [2.26, 10.97, 11.09], [14.48, 6.22, 14.55], [4.01, 2.41, 9.49], [12.37, 3.95, 7.0], [4.17, 6.46, 9.15], [9.45, 13.88, 4.29], [6.46, 8.33, 9.42]], "Se": [[5.84, 9.17, 1.73], [5.77, 3.08, 1.03], [13.12, 6.34, 6.33], [3.7, 0.67, 12.53], [8.93, 10.43, 9.79], [9.82, 12.41, 1.51], [8.22, 4.96, 10.23], [0.76, 12.82, 13.68], [8.62, 9.58, 13.68], [13.0, 9.8, 1.19], [10.76, 3.53, 2.74], [2.21, 3.95, 2.68], [8.44, 0.97, 2.51], [12.09, 0.5, 3.1], [12.47, 5.04, 9.32], [8.38, 13.55, 8.18], [10.62, 6.76, 0.96], [11.54, 1.33, 9.87], [0.33, 12.46, 3.59], [9.59, 1.37, 5.97], [2.5, 0.62, 1.59], [6.92, 13.03, 5.05], [2.12, 10.24, 8.51], [8.11, 7.1, 7.71], [13.72, 5.92, 2.94], [14.57, 9.83, 11.57], [4.38, 12.03, 14.3], [5.02, 1.71, 4.48], [7.48, 13.92, 13.84], [11.61, 10.49, 4.46], [0.62, 8.84, 4.47], [9.87, 4.7, 6.45], [5.64, 12.41, 10.7], [3.73, 11.34, 3.74]], "Te": [[0.97, 5.9, 11.89], [1.42, 3.43, 8.82], [4.46, 4.32, 11.71], [2.93, 7.28, 6.64], [12.2, 13.53, 6.81], [7.14, 1.45, 10.54], [1.73, 9.39, 0.55], [8.05, 9.12, 4.24], [4.06, 13.99, 7.61], [12.13, 0.56, 13.88], [11.16, 4.29, 12.96], [0.84, 1.25, 5.63], [11.43, 11.99, 12.46], [5.53, 4.07, 7.7], [5.56, 10.43, 7.71], [0.42, 13.68, 9.78], [14.16, 3.36, 0.13], [4.32, 6.19, 0.09], [11.29, 7.85, 10.85], [3.75, 8.55, 11.33], [12.88, 9.96, 8.02], [5.72, 5.69, 4.03]]}}, "density": {"method": "The volume that VASP's r²SCAN+rVV10 gave after the learned potential's quench.", "known_error": "It was about 4% under the measured density in 32 chalcogenide glasses and films.", "g_per_cm3": 5.24}, "thermal_conductivity": {"method": "Calculated by the harmonic theory of Allen and Feldman, in r²SCAN+rVV10 without spin, by our plane-wave PAW DFT code. That relaxed the cell's atoms again at its volume, to 0.003 eV/Å, and found its force constants by perturbation theory, at 300 eV and Γ. They were interpolated to 4×4×4 wavevectors, with the long-ranged forces of the Born charges. A mode's diffusivity sums its couplings to the others by the heat flux, and we gave that sum's delta function a Gaussian's standard deviation of 0.33 meV, which is four spacings of the lower half of the modes. The modes have Bose–Einstein statistics, and the structure is frozen at every temperature. Anharmonicity, the long free paths of sound waves, any electrons' heat and a film's interfaces are left out.", "known_error": "It usually reads low, and it failed its check on changes. For about 35 chalcogenide glasses and films at room temperature, it gave a median of about 0.75 of the measured value, and 0.6 to 1.15 for eight in ten. Most bulk selenides read about 0.7, as did Ge₂Sb₂Te₅, the best-measured film, while one laboratory's films and two Te-rich glasses mostly read high. It followed the changes among bulk Ge–Ga–Se glasses, but among like tellurides it did worse than assuming none. Other temperatures are unchecked, and many such glasses soften or crystallise below 600 K.", "at_300_k_w_per_m_k": 0.147, "along_x_y_and_z_at_300_k_w_per_m_k": [0.135, 0.159, 0.146], "by_temperature_w_per_m_k": {"100 K": 0.136, "150 K": 0.142, "200 K": 0.145, "250 K": 0.146, "300 K": 0.147, "400 K": 0.147, "500 K": 0.148, "600 K": 0.148}}, "dielectric_response": {"method": "Perturbation theory in r²SCAN+rVV10 by our DFT code, on one shifted k-point, with the ions' part from the harmonic modes at Γ. One soft mode can dominate that part in a cell.", "known_error": "These weren't checked against measurements, and defect levels in a quenched cell's gap can inflate them. In 99 chalcogenide cells the electronic constant was a median 6% above that of a method in VASP, and the static one 9%. In this cell, the program warned that the k-points may be too few for this response.", "electronic_dielectric_constant": 13.4, "static_dielectric_constant": 25.5, "mean_born_charges_e": {"Ge": 2.28, "Sb": 2.68, "Se": -2.03, "Te": -1.83}}, "run_times": ["r²SCAN+rVV10 relaxation, perturbation theory with a field and Allen–Feldman sums in our DFT code (100 atoms): 1,310 s on 16 vCPUs (AMD EPYC)."]}